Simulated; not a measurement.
{"formula": "LiBaBiCl6", "space_group": "P312", "property": "effective masses", "method": {"name": "r²SCAN+rVV10 without spin–orbit coupling or phonons, as the bare bands' conductivity masses, averaged over each edge's carriers at 300 K", "program": "The DFT code and BoltzTraP2 26.3.1"}, "notes": ["A carrier's mass is the harmonic mean over directions.", "The distance to the next band is the least at one k-point, among the states within 0.1 eV of the edge.", "Spin–orbit coupling on its heavy atoms can change the masses markedly.", "Coordinates of k are in the reciprocal axes of the conventional cell.", "The remaining notes are on the crystal's structure and ground state.", "Without spin–orbit coupling, the gap in r²SCAN+rVV10 of a compound of Pb, Bi or Po can be far wider than the real one, as it is in PbTe and Bi₂Te₃.", "With spin–orbit coupling a gap in r²SCAN+rVV10 is usually too narrow, so it needn't be nearer the real one than the gap without."], "caution": "Some of these results are doubtful; see the notes after them.", "values": {"electron_mass_mₑ": 1.0, "electron_masses_by_direction_mₑ": {"in the ab plane": 1.1, "along c": 0.87}, "electron_density_of_states_mass_mₑ": 1.5, "effective_density_of_conduction_states_at_300_K_per_cm3": 4.4e+19, "conduction_bottom_at": "near k = (0.67, −0.33, 0.24)", "distance_to_the_next_conduction_band_eV": 0.16, "hole_mass_mₑ": 7.5, "hole_masses_by_direction_mₑ": {"in the ab plane": 12, "along c": 4.4}, "hole_density_of_states_mass_mₑ": 10, "effective_density_of_valence_states_at_300_K_per_cm3": 8.3e+20, "valence_top_at": "near k = (0.67, −0.33, 0.24)", "distance_to_the_next_valence_band_eV": 0.55}, "structure": {"cell": {"a": 6.805, "c": 6.595}, "sites": [["Li", "1a", 0, 0, 0], ["Ba", "1d", "1/3", "2/3", 0.5], ["Bi", "1e", "2/3", "1/3", 0], ["Cl", "6l", 0.3176, 0.0255, 0.7703]], "relaxed_in": "r²SCAN+rVV10", "starting_structure": "a calculated one from the Alexandria database"}, "ground_state": {"method": "r²SCAN+rVV10", "program": "dft", "energy_above_hull_meV_per_atom": 52, "magnetic_order": "none"}, "notes_on_the_results": {"on_the_method": {"known_error": "We have no test on bands as narrow as its holes', whose masses depend strongly on the functional, and whose real carriers often hop as small polarons."}}, "run_times": {"this_property": ["r²SCAN+rVV10 single point with band energies, 3 runs (9 atoms, 4×4×4 k-mesh): from 16 s (bands at 2 k-points) to 20 s (bands at 37 k-points) on 4 vCPUs (Intel Xeon), summing to 53 s.", "r²SCAN+rVV10 single point with band energies, 3 runs (9 atoms, 4×4×4 k-mesh): from 11 s (bands at 158 k-points) to 34 s (bands at 320 k-points) on 16 vCPUs, summing to 56 s.", "BoltzTraP2, band interpolation and Boltzmann transport (9 atoms, 4 bands, 214 irreducible k-points): 4 s on 4 vCPUs (AMD EPYC).", "Together these used 19 vCPU-minutes."]}}